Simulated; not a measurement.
{"formula": "BaNiIn6", "space_group": "P4/mmm", "property": "plasma frequency and Fermi velocity", "method": {"name": "r²SCAN", "program": "The DFT code and BoltzTraP2 26.3.1", "known_error": "In our tests on 28 metals, its plasma frequencies missed the measured ones by 13% in the median and were mostly too high, most of all in the magnets Fe and FeSn, at 1.7 and 2.6 times the measured."}, "notes": ["BoltzTraP2 interpolated the bands from 660 irreducible k-points. The sums over the Fermi surface are at 300 K, without spin–orbit coupling. The plasma frequency is Drude's, unscreened. All electrons are taken to have one mean free path λ, which isn't calculated. Correlations that make electrons heavier are left out."], "values": {"plasma_frequency_eV": 4.81, "rms_fermi_velocity_1e5_m_per_s": 8.54, "resistivity_times_mean_free_path_1e-16_ohm_m2": 18.7, "lowest_plasma_frequency_eV": 3.56, "highest_plasma_frequency_eV": 5.33, "resistivity_times_mean_free_path_along_best_axis_1e-16_ohm_m2": 15.3, "resistivity_times_mean_free_path_along_worst_axis_1e-16_ohm_m2": 34.0}, "structure": {"cell": {"a": 4.716, "c": 9.228}, "sites": [["Ba", "1a", 0, 0, 0], ["Ni", "1b", 0, 0, 0.5], ["In", "2h", 0.5, 0.5, 0.1523], ["In", "4i", 0, 0.5, 0.3432]], "relaxed_in": "r²SCAN", "starting_structure": "a calculated one from the Alexandria database"}, "ground_state": {"method": "r²SCAN", "program": "dft", "energy_above_hull_meV_per_atom": 48, "magnetic_order": "none"}, "notes_on_the_results": {"notes": ["The plasma frequency is 5.33 eV in the ab plane and 3.56 along c, with a root mean square of 4.81. On their own k-mesh, these sums have 0.31 states per eV and atom at the Fermi level.", "The resistivity times λ is 15.3 × 10⁻¹⁶ Ω m² in the ab plane and 34.0 along c, with a harmonic mean of 18.7."]}, "run_times": {"this_property": ["r²SCAN single point with band energies, 2 runs (8 atoms, 216 k-points): 13 s (bands at 50 k-points) and 23 s (bands at 108 k-points) on 4 vCPUs (AMD EPYC).", "r²SCAN single point with band energies, 5 runs (8 atoms, 216 k-points): from 12 s (bands at 256 k-points) to 28 s (bands at 660 k-points) on 16 vCPUs (AMD EPYC), summing to 91 s.", "BoltzTraP2, band interpolation and Boltzmann transport, 4 runs (8 atoms, 5 bands): from 8 s (256 irreducible k-points) to 10 s (660 irreducible k-points) on 4 vCPUs (AMD EPYC), summing to 37 s.", "Together these used 29 vCPU-minutes."]}}